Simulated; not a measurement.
{"formula": "BaSrAuAl", "space_group": "R3m", "property": "orbital make-up of the electronic states", "method": {"name": "r²SCAN+rVV10, with Löwdin's projections of the states", "program": "our DFT code", "known_error": "In our tests on 61 crystals, our DFT code and VASP agreed within 0.05 eV on a centre and 1 point on a share nine times in ten, but another choice of orbitals often changes a share by 10 to 60% of itself, and typically moves a centre by 0.1 eV, or by 0.3 for an early metal's d and 0.7 for a metal's p."}, "notes": ["Our DFT code projects the states on free atoms' orbitals, made orthogonal by Löwdin's method, and our own script averages over energy, so counts and shares are approximate.", "A shell's centre is the mean energy of the middle 80% of its filled states, over all its element's atoms, and its marks are the means around their 10% and 90% points. Its count includes its share of the bonds, so a formally empty shell has one too.", "Energies are from the Fermi level, and states are counted down to −12 eV, or −17 for Ba 5p and Al 3p. A shell may have gaps between its marks, so its centre is a mean and needn't be a level. Weight in a distant band can pull a mark far out, and the centre too.", "Densities of states are of both spins, and are converged to about 5%, except beside narrow peaks and in dips. Those at the Fermi level are averaged over about 0.1 eV, so beside a steep edge they take in its tail.", "The rest of the states lies in shells that aren't named, such as most elements' outer s, or in no orbital, as between the atoms. Most metals' empty p shells aren't projected on, so their neighbours' counts and shares take in part of that weight.", "The empty d shells of Ba and Sr are projected on for the shares, and not for the counts.", "The d shells of Ba and Sr are wide enough to take in part of the neighbours' states, so their weight at the Fermi level can be too high.", "These states are calculated without spin–orbit coupling, which would split Au 5d and Ba 5p.", "The remaining notes are on the crystal's structure and ground state.", "r²SCAN+rVV10 can give a metal moments that are too large, or that the real one lacks, and can choose the wrong order."], "caution": "The crystal's structure or ground state is in some doubt; see the notes after the results.", "values": {"filled_shells": {"Ba 5p": {"electrons_per_atom": 6.0, "centre_eV": -14.25, "lower_mark_eV": -14.4, "upper_mark_eV": -14.1}, "Au 5d": {"electrons_per_atom": 9.7, "centre_eV": -5.01, "lower_mark_eV": -5.7, "upper_mark_eV": -4.4}, "Al 3p": {"electrons_per_atom": 2.9, "centre_eV": -1.97, "lower_mark_eV": -5.5, "upper_mark_eV": -0.2}}, "states_at_the_fermi_level_per_eV_per_atom": 0.76, "mean_states_per_eV_per_atom_in_ranges_from_the_fermi_level": {"−1.5 to 0 eV": 0.62, "−0.3 to 0 eV": 0.77, "0 to 0.3 eV": 0.56, "0 to 1.5 eV": 0.93}, "shares_at_the_fermi_level_percent": {"Ba 5d": 28, "Al 3p": 28, "Sr 4d": 21, "Au 5d": 2, "the rest": 21}, "states_at_the_fermi_level_per_eV_per_atom_of_its_element": {"Ba 5d": 0.87, "Sr 4d": 0.63, "Au 5d": 0.076, "Al 3p": 0.85}}, "structure": {"cell": {"a": 4.526, "c": 25.309}, "sites": [["Ba", "3a", 0, 0, 0], ["Sr", "3a", 0, 0, 0.1723], ["Au", "3a", 0, 0, 0.4249], ["Al", "3a", 0, 0, 0.7567]], "relaxed_in": "r²SCAN+rVV10", "starting_structure": "a calculated one from the Alexandria database"}, "ground_state": {"method": "r²SCAN+rVV10", "program": "our DFT code", "energy_above_hull_meV_per_atom": 64, "magnetic_order": "ferromagnetic", "kind_of_order_is_decided_in_this_method": false}, "notes_on_the_results": {"notes": ["Within 1.5 eV of the Fermi level the density of states, per eV and atom and averaged over about 0.1 eV, is highest (1.49) at +0.90 eV. Within 1.5 eV of the Fermi level it is lowest (0.40) at the lower end of that range.", "The remaining notes are on the crystal's structure and ground state.", "The magnetic order is undecided, since no order with opposed spins was tried."]}, "run_times": {"this_property": ["Our DFT code, r²SCAN+rVV10 single point with density of states, 2 runs (4 atoms, 9×9×9 k-mesh, 17×17×17 k-mesh for the density of states, spin-polarised): 92 s to 2.4 min each on 16 vCPUs (AMD EPYC).", "Of these, the runs added for the analysis of the shells (methods run: r²SCAN+rVV10) used 38 vCPU-minutes.", "Of these, the runs added for the analysis of the Fermi level (methods run: r²SCAN+rVV10) used 25 vCPU-minutes.", "A calculation may also rest on runs that weren't added for it."]}}